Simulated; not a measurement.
{"formula": "GaAlO3", "space_group": "R32", "property": "point defect", "of": {"defect": "Al vacancy"}, "method": {"name": "HSE06 supercell at one k-point, with the atoms relaxed from where r²SCAN left them after a search in PBEsol, and corrected for its size, with r²SCAN's changes of energy in a larger supercell of 190 atoms", "program": "VASP 6.6.1, with our DFT code for the band gap and the permittivities, and pydefect 0.10.1 for the correction", "known_error": "This sort of defect wasn't checked systematically, but donors' levels deeper than 0.1 eV were 0.3 eV from measured ones on average, and anion vacancies' 0.5 eV; it binds localised holes less deeply than our study in r²SCAN, by up to 2 eV in the widest gaps; those tests had no larger supercell and no relaxation in the hybrid."}, "notes": ["Charges from +3 to −3 were calculated, in a supercell of 80 atoms whose images lie 9.8 Å apart. There, at one mean-value k-point, away from Γ, VASP relaxed 57 defect structures with PBEsol, and then, with r²SCAN, the best at each charge that the defect held. A relaxation stops, often at its first step in the second functional, once it is predicted to gain under 4 meV more in the first or 8 meV in the second, and that gain is counted. One that runs out of steps may have up to 50 meV left. The size correction (after Kumagai and Oba) uses a static permittivity of 10.7 to 14.9 by axis.", "At a charge of −1 or above, the vacancy's holes can bond the anions around it in many ways. So further starting structures brought those anions together, or moved one towards the empty site. The most promising new structures, if any, were also relaxed in r²SCAN, and count where it finds them clearly lower. A still lower one isn't ruled out.", "Only the nearest neighbours are listed, so longer bonds may be left out.", "The remaining notes are on the crystal's structure and ground state.", "The gap in r²SCAN is typically 20 to 30% too narrow, by our tests."], "caution": "Some of these results are doubtful; see the notes after them.", "structure": {"cell": {"a": 4.876, "c": 13.212}, "sites": [["Ga", "6c", 0, 0, 0.1043], ["Al", "6c", 0, 0, 0.3971], ["O", "9d", 0.3165, 0, 0], ["O", "9e", 0.7055, 0, 0.5]], "relaxed_in": "r²SCAN", "starting_structure": "an ordered model of a disordered alloy, made by putting other elements into a structure from the Materials Project or the Crystallography Open Database and relaxing it with the learned potential PET-OMat"}, "values": {"host_band_gap_eV": 6.03, "stable_charges": null, "transition_levels": [{"charges": "+2/+1", "above_valence_band_eV": null, "below_conduction_band_eV": null}, {"charges": "+1/-2", "above_valence_band_eV": null, "below_conduction_band_eV": null}, {"charges": "-2/-3", "above_valence_band_eV": 2.02, "below_conduction_band_eV": 4.01}], "capture_of_a_carrier": {"charge_before": -2, "captures": "electron", "zero_phonon_line_eV": 4.01, "relaxation_energy_eV": 1.39, "mean_phonon_energy_meV": 67, "huang_rhys_factor": 20.7, "classical_barrier_to_nonradiative_capture_eV": 1.24, "emission_peak_if_radiative_eV": 2.62, "emission_width_at_300_K_eV": 0.78}}, "ground_state": {"method": "r²SCAN", "program": "our DFT code", "energy_above_hull_meV_per_atom": 20, "magnetic_order": "none"}, "notes_on_the_results": {"notes": ["VASP then relaxed the perfect cell and eight of the defect's structures in HSE06, on the same lattice. The perfect cell's atoms hardly moved. The valence-band top is the perfect cell's highest level, moved by r²SCAN's step from its k-point to the true top. The gap of 6.03 eV is HSE06's by our DFT code on r²SCAN's structure, plus the 0.01 eV by which relaxing widened it at the cell's k-point.", "With r²SCAN, VASP also relaxed the states that are stable or nearly so in a larger supercell, of 190 atoms whose images lie 13.0 Å apart, and corrected them likewise. That changed their energies by +0.12 eV at +2, +0.09 eV at +1, −0.10 eV at −2 and −0.23 eV at −3. HSE06 wasn't run in that cell, and its energies at those charges are given the same changes. A still larger cell might move a level by up to as much again, either way.", "As the Fermi level rises through the gap, the defect's charge seems to go from +2 to +1, then −2, then −3. (+2/+1) isn't settled, and came out 1.02 eV above the valence-band top and 5.02 eV below the conduction-band bottom. (+1/−2) isn't settled: at a charge of 0, a further hole may well be held like the one before it, but this method can't show by how much. The charge of +1 may not be stable at all, since the state at a charge of −1 may lie lower. (−2/−3) lies 2.02 eV above the valence-band top and 4.01 eV below the conduction-band bottom.", "Counting from the valence-band top, the study from r²SCAN's energies, in HSE06's gap of 6.02 eV on r²SCAN's structure, has (+2/+1) at 1.15 eV; (+1/−2) unsettled at 1.48 eV; (−2/−3) at 2.70 eV. That study's energy at a charge of −2 isn't plain r²SCAN's, whose self-interaction tends to spread a carrier. The trapped hole's energy is taken from its orbital, as calculated in the same structure without that carrier. Not all of that study's levels are settled.", "At a charge of −3, its 6 nearest O (at first 1.87 to 1.98 Å away) move about 0.2 Å outwards. At a charge of −2, with one unpaired electron and 74% of the atoms' spin on one O, its 6 nearest O (at first 1.87 to 1.98 Å away) move about 0.15 Å outwards. At a charge of +1, one O atom nearby moves 1.8 Å, into the empty site, and then has 2 O at 1.44 Å. At a charge of +2, with one unpaired electron and 77% of the atoms' spin on two O, one O atom nearby moves 1.8 Å, into the empty site, and then has 2 O at 1.31 to 1.38 Å.", "The defect's own relaxation in HSE06 gained 0.32 eV at +3, 0.17 eV at +2, 0.07 eV at +1, 0.32 eV at −2 and 0.01 eV at −3. With self-interaction taken out, the study in r²SCAN traps a hole 2.70 eV from the valence-band top, at a charge of −2. Methods can differ by half an eV or more on such a carrier, even on one structure.", "At a charge of −2 the defect can capture an electron from the conduction-band bottom, which frees 4.01 eV. The atoms then move, by 1.9 amu^½ Å in mass-weighted distance, and give 1.39 eV to phonons, so the emission peaks at 2.62 eV. Of that relaxation, 0.42 eV is the correction for the cell's size, mostly for the ions' polarisation beyond it. The motion and its forces are only those within the cell. By the forces that set off that motion, the phonons' mean energy is 67 meV, and so the Huang–Rhys factor is 21. That makes the band 0.72 eV wide at half its height in the cold, and 0.78 eV at 300 K. The two states' parabolas cross 1.2 eV up, which is the classical barrier to capture without light. Any error in HSE06's gap passes into these energies. Stiff modes rule the phonons' mean energy, so the Huang–Rhys factor is a lower bound. In our one test, HSE06 put the emission of C in GaN 0.6 eV too low.", "These further numbers aren't settled. States at a charge of 0 and −1 aren't counted, since a carrier is held only weakly or loosely, and a distortion that wasn't calculated might trap it. If they are counted, then by HSE06's own states, at +3, +2, +1, 0, −1, −2 and −3, the metastable (0/−1) lies 1.20 eV above the valence-band top, the metastable (−1/−2) lies 1.68 eV above the valence-band top, (+1/−2) lies 1.76 eV above the valence-band top, the uncounted state at a charge of −1 misses being stable by 0.08 eV and the uncounted state at a charge of 0 misses being stable by 0.64 eV.", "The study in r²SCAN has these doubts, which the hybrid hasn't tested. With the Fermi level at the valence-band top, Ga on Al's site and a distant vacancy of Ga together cost 1.0 eV less, so there this vacancy may turn into such a pair.", "HSE06 often makes so wide a gap too narrow, by a few tenths of an eV or, in the widest, by over 2 eV, so levels may lie further from one edge or both than is given, and one just inside the true gap may be missed."]}, "run_times": {"this_property": ["Our DFT code, r²SCAN single point (10 atoms, 100 k-points): 5 s on 4 vCPUs (AMD EPYC).", "Our DFT code, HSE06 single point with band energies (10 atoms, 4×4×4 k-mesh, bands at 3 k-points): 18 s on 16 vCPUs (AMD EPYC).", "Our DFT code, r²SCAN single point with band energies (10 atoms, 6×6×6 k-mesh, bands at 4 k-points): 8 s on 4 vCPUs (AMD EPYC).", "Our DFT code, r²SCAN DFPT Γ-point phonons, permittivity and Born charges with their ground state (10 atoms, 100 k-points, further k-points of its own for the field's response): 11 s on 16 vCPUs (AMD EPYC).", "pydefect, finite-size charge corrections, 87 runs: 1 to 5 s each on 4 vCPUs, summing to 3.5 min.", "Its runs, timed or not, include those on the perfect crystal, and the semilocal search for the defect's structures."]}}